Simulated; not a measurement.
{"formula": "CaV2O6·4H2O", "space_group": "P-1", "property": "orbital make-up of the electronic states", "method": {"name": "r²SCAN, with Löwdin's projections of the states", "program": "our DFT code", "known_error": "In our tests on 61 crystals, our DFT code and VASP agreed within 0.05 eV on a centre and 1 point on a share nine times in ten, but another choice of orbitals often changes a share by 10 to 60% of itself, and typically moves a centre by 0.1 eV, or by 0.3 for an early metal's d and 0.7 for a metal's p."}, "notes": ["Our DFT code projects the states on free atoms' orbitals, made orthogonal by Löwdin's method, and our own script averages over energy, so counts and shares are approximate.", "A shell's centre is the mean energy of the middle 80% of its filled states, over all its element's atoms, and its marks are the means around their 10% and 90% points. Its count includes its share of the bonds, so a formally empty shell has one too.", "What a shell has below the lowest energy that is counted, as in the 2s bands of N, O and F, is left out, so its count can be short.", "Energies are from the valence-band top, and states are counted down to −12 eV. A shell may have gaps between its marks, so its centre is a mean and needn't be a level. Weight in a distant band can pull a mark far out, and the centre too.", "The shares of the highest filled and the lowest empty state are means over any states that are degenerate with them. Those within 0.3 eV can differ, since a flatter band nearby can outweigh that state.", "The rest of the states lies in shells that aren't named, such as most elements' outer s, or in no orbital, as between the atoms. Most metals' empty p shells aren't projected on, so their neighbours' counts and shares take in part of that weight.", "The empty d shell of Ca is projected on for the shares, and not for the counts.", "The d shell of Ca is wide enough to take in part of the neighbours' states, so its weight in the filled states can be too high.", "The remaining notes are on the crystal's structure and ground state.", "In our tests on thirteen oxides of pentavalent V, the gap in r²SCAN was from 13% narrower than the measured one to 30% wider, and more often wider."], "structure": {"cell": {"a": 6.855, "b": 8.402, "c": 8.684, "alpha": 66.19, "beta": 78.64, "gamma": 65.87}, "sites": [["Ca", "2i", 0.1518, 0.3388, 0.3493], ["V", "2i", 0.1054, 0.1191, 0.8309], ["V", "2i", 0.3629, 0.9376, 0.1694], ["O", "2i", 0.0162, 0.6646, 0.1822], ["O", "2i", 0.0791, 1.0059, 0.1156], ["O", "2i", 0.1197, 0.6834, 0.779], ["O", "2i", 0.182, 0.1259, 0.636], ["O", "2i", 0.2122, 0.5152, 0.5085], ["O", "2i", 0.3065, 0.0297, 0.316], ["O", "2i", 0.2992, 0.3821, 0.064], ["O", "2i", 0.3772, 0.0133, 0.9164], ["O", "2i", 0.4513, 0.71, 0.264], ["O", "2i", 0.4586, 0.7857, 0.6159], ["H", "2i", 0.0483, 0.7883, 0.8183], ["H", "2i", 0.2479, 0.7048, 0.7152], ["H", "2i", 0.2295, 0.4909, 0.9664], ["H", "2i", 0.2832, 0.5941, 0.4219], ["H", "2i", 0.3185, 0.4325, 0.5949], ["H", "2i", 0.4324, 0.3129, 0.0199], ["H", "2i", 0.4174, 0.8507, 0.4973], ["H", "2i", 0.3967, 0.8939, 0.6514]], "relaxed_in": "r²SCAN", "starting_structure": "a measured one from the Crystallography Open Database"}, "values": {"filled_shells": {"V 3d": {"electrons_per_atom": 2.9, "centre_eV": -2.94, "lower_mark_eV": -4.5, "upper_mark_eV": -1.5}, "O 2p": {"electrons_per_atom": 4.9, "centre_eV": -2.51, "lower_mark_eV": -5.9, "upper_mark_eV": -0.6}, "H 1s": {"electrons_per_atom": 0.4, "centre_eV": -6.47, "lower_mark_eV": -7.1, "upper_mark_eV": -3.9}}, "shares_within_0.3_eV_of_the_valence_band_top_percent": {"O 2p": 96, "V 3d": 2, "Ca 3d": 1, "the rest": 1}, "shares_within_0.3_eV_of_the_conduction_band_bottom_percent": {"V 3d": 73, "O 2p": 22, "H 1s": 1, "Ca 3d": 1, "the rest": 4}, "shares_of_the_highest_filled_state_percent": {"O 2p": 97, "V 3d": 2, "the rest": 1}, "shares_of_the_lowest_empty_state_percent": {"V 3d": 76, "O 2p": 19, "H 1s": 1, "the rest": 4}}, "ground_state": {"method": "r²SCAN", "program": "our DFT code", "energy_above_hull_meV_per_atom": 4, "magnetic_order": "none"}, "run_times": {"this_property": ["Our DFT code, r²SCAN single point with density of states, 2 runs (42 atoms, 80 k-points, 560-point k-mesh for the density of states): 1.9 to 2.0 min each on 16 vCPUs (AMD EPYC).", "Of these, the runs added for the analysis of the shells (methods run: r²SCAN) used 32 vCPU-minutes.", "Of these, the runs added for the analysis of the band edges (methods run: r²SCAN) used 30 vCPU-minutes.", "A calculation may also rest on runs that weren't added for it."]}}